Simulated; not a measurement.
{"formula": "Cu6OF11", "space_group": "P1", "property": "magnetic ground state among collinear orders", "method": {"name": "r²SCAN", "program": "dft", "known_error": "On insulators without a U in our tests, it told rightly whether a magnet has a net moment or is an antiferromagnet in 124 of 135, missed measured ordered moments by 0.4 μB on average, and gave an order to 9 of 22 that really have none. Its competing phases and elements may have used any of our builds. Put on one zero, their energies agreed within 0.13 meV per atom in nine of ten, but about one magnetic run in fifty ended in another state."}, "notes": ["The moments are spins alone, and a site's is that within a sphere whose radius is about 0.4 of its atom's shortest bond.", "A label such as Cu1 counts that element's sites, in the structure's order."], "caution": "Some of these results are doubtful; see the notes after them.", "values": {"magnetic_order": "ferrimagnetic", "kind_of_order_is_decided_in_this_method": true, "net_moment_μB_per_formula_unit": 1.0, "magnetisation_T": 0.058, "site_moments_μB": {"Cu1": -0.73, "Cu2": -0.71, "Cu3": 0.75, "Cu4": 0.96, "Cu5": 0.73, "Cu6": -0.53, "O": 0.33, "F1": 0.04, "F4": 0.03, "F5": 0.03, "F10": 0.03}, "list_of_orders": [{"order": "spins opposed in none of the Cu4–Cu5 pairs at 3.09 Å, none of the Cu1–Cu2 pairs at 3.24 Å, none of the Cu5–Cu6 pairs at 3.25 Å, none of the Cu2–Cu6 pairs at 3.25 Å, none of the Cu1–Cu4 pairs at 3.47 Å, all of the Cu2–Cu5 pairs at 3.49 Å, none of the Cu2–Cu3 pairs at 3.49 Å and half of the Cu1–Cu3 pairs at 3.51 Å", "energy_meV_per_magnetic_atom": -13.9}, {"order": "spins opposed in none of the Cu4–Cu5 pairs at 3.09 Å, all of the Cu1–Cu2 pairs at 3.24 Å, none of the Cu5–Cu6 pairs at 3.25 Å, all of the Cu2–Cu6 pairs at 3.25 Å, none of the Cu1–Cu4 pairs at 3.47 Å, none of the Cu2–Cu5 pairs at 3.49 Å, all of the Cu2–Cu3 pairs at 3.49 Å and half of the Cu1–Cu3 pairs at 3.51 Å", "energy_meV_per_magnetic_atom": -13.6}, {"order": "spins opposed in none of the Cu4–Cu5 pairs at 3.09 Å, none of the Cu1–Cu2 pairs at 3.24 Å, none of the Cu5–Cu6 pairs at 3.25 Å, all of the Cu2–Cu6 pairs at 3.25 Å, none of the Cu1–Cu4 pairs at 3.47 Å, all of the Cu2–Cu5 pairs at 3.49 Å, all of the Cu2–Cu3 pairs at 3.49 Å and all of the Cu1–Cu3 pairs at 3.51 Å", "energy_meV_per_magnetic_atom": -11.8}, {"order": "the ground state's order (spins opposed in none of the Cu4–Cu5 pairs at 3.09 Å, none of the Cu1–Cu2 pairs at 3.24 Å, all of the Cu5–Cu6 pairs at 3.25 Å, none of the Cu2–Cu6 pairs at 3.25 Å, all of the Cu1–Cu4 pairs at 3.47 Å, all of the Cu2–Cu5 pairs at 3.49 Å, all of the Cu2–Cu3 pairs at 3.49 Å and all of the Cu1–Cu3 pairs at 3.51 Å)", "energy_meV_per_magnetic_atom": -9.3}, {"order": "spins opposed in all of the Cu4–Cu5 pairs at 3.09 Å, none of the Cu1–Cu2 pairs at 3.24 Å, all of the Cu5–Cu6 pairs at 3.25 Å, none of the Cu2–Cu6 pairs at 3.25 Å, none of the Cu1–Cu4 pairs at 3.47 Å, all of the Cu2–Cu5 pairs at 3.49 Å, all of the Cu2–Cu3 pairs at 3.49 Å and all of the Cu1–Cu3 pairs at 3.51 Å", "energy_meV_per_magnetic_atom": -1.0}, {"order": "parallel spins", "energy_meV_per_magnetic_atom": 0}]}, "structure": {"cell": {"a": 4.557, "b": 5.549, "c": 8.007, "alpha": 90.3, "beta": 83.89, "gamma": 92.67}, "sites": [["Cu", "1a", 0, 0, 0], ["Cu", "1a", -0.01, 0.344, 0.6718], ["Cu", "1a", 0.4884, 0.5059, 0.0112], ["Cu", "1a", 0.5108, 0.1524, 0.3444], ["Cu", "1a", 0.5131, 0.8369, 0.6567], ["Cu", "1a", 0.9811, 0.683, 0.3424], ["O", "1a", 0.7117, 0.8891, 0.4452], ["F", "1a", 0.2236, 0.9509, 0.2479], ["F", "1a", 0.2064, 0.2933, 0.9226], ["F", "1a", 0.2007, 0.6276, 0.5819], ["F", "1a", 0.2818, 0.4724, 0.2353], ["F", "1a", 0.2734, 0.1552, 0.5528], ["F", "1a", 0.2909, 0.8168, 0.8809], ["F", "1a", 0.716, 0.1873, 0.1257], ["F", "1a", 0.7006, 0.5306, 0.7896], ["F", "1a", 0.7896, 0.7128, 0.0885], ["F", "1a", 0.7649, 0.3988, 0.4281], ["F", "1a", 0.7857, 0.0579, 0.76]], "relaxed_in": "r²SCAN", "starting_structure": "a calculated one from the Alexandria database"}, "ground_state": {"method": "r²SCAN", "program": "dft", "energy_above_hull_meV_per_atom": 41}, "notes_on_the_results": {"notes": ["By their coarse meshes of k-points, the list's energies can be several meV off.", "Spins are parallel out to 3.06 Å, and opposed in all of the Cu5–Cu6 pairs at 3.26 Å and in none of the Cu1–Cu2 pairs at 3.26 Å.", "This is the lowest state found from 48 collinear starts. The list's distances and energies, per Cu, are from rougher runs with fewer k-points, on the structure relaxed from parallel spins. With the two compared states relaxed and with the full k-points, this state lies 22 meV per Cu below parallel spins. The order that is lowest in the list ends 5.0 meV per Cu above this one. The list leaves out further states, from −11.2 up.", "This order ends lower than in the list, after a relaxation that shifts atoms by up to 0.12 Å.", "Without a U, the gap in r²SCAN of a compound with moments on an open d shell can be several times too narrow."]}}